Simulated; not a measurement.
{"formula": "Ni0.75Mg0.25MoO4", "space_group": "P2/c", "property": "random alloy", "of": {"alloy": "Ni1-xMgxMoO4", "x": 0.25}, "method": {"name": "r²SCAN+U (U = 2.4 eV on Ni and 2.7 eV on Mo) on a special quasirandom cell of 96 atoms, at 0 K and without the entropy of mixing; the gap is HSE06's without spin–orbit coupling, from that cell's highest filled level to its lowest empty one", "program": "The DFT code, and icet 4.0 for the arrangement", "known_error": "In our tests on 44 magnetic insulators of 3d metals, HSE06 missed the measured gap, mostly an edge of absorption, by 0.7 eV on average, and was usually too wide."}, "notes": ["The gap is that of one small arrangement, whose outermost levels may lie on a few atoms, so it can differ in a larger cell.", "In our tests two codes' mixing energies differed by up to 1.3 meV per atom, which here would be 0.04 eV in the interaction parameter.", "r²SCAN+U can choose the wrong magnetic order for an end member, or give one to a crystal that really has none.", "The cell holds only 4 Mg atoms, so it is a rough stand-in for a random alloy.", "The distances are means over each shared site's 6 nearest atoms.", "The formation energy is relative to Ni's fitted energy, hcp Mg, Mo's fitted energy and O₂'s fitted energy."], "values": {"band_gap_eV": 3.38, "mixing_energy_meV_per_atom": 0.7, "interaction_parameter_eV_per_shared_site": 0.022, "formation_energy_eV_per_atom": -1.906, "net_spin_moment_μB_per_atom": 0.0, "mean_sizes_of_spin_moments_in_atomic_spheres_μB": {"Ni": 1.69}, "density_g_per_cm3": 5.44, "volume_Å3_per_atom": 10.68, "volume_above_vegards_law_percent": -0.1, "mean_nearest_neighbour_distances_Å": {"Ni–O": 2.06, "Mg–O": 2.08}}, "structure": {"cell": {"a": 4.625, "b": 5.687, "c": 4.873, "beta": 90.6}, "sites": [[{"Ni": 0.75, "Mg": 0.25}, "2e", 0, 0.1644, 0.25], ["Mo", "2f", 0.5, 0.6869, 0.25], ["O", "4g", 0.2427, 0.1219, 0.9046], ["O", "4g", 0.2808, 0.3924, 0.4354]], "relaxed_in": "r²SCAN+U", "starting_structure": "one between the relaxed NiMoO4 and MgMoO4, both begun in the structure of NiMoO4, which is a calculated one from the Materials Project"}, "ground_state": {"method": "r²SCAN+U", "program": "dft", "energy_above_hull_meV_per_atom": 1}, "notes_on_the_results": {"notes": ["The cell's spins were started in the antiferromagnetic order that was found for NiMoO4. No other start was tried, so a lower state may exist, and a real alloy's spins may be disordered. The mixing energy is taken from each end member's own lowest state, which for MgMoO4 has no moments.", "The structure is the supercell's average, in NiMoO4's symmetry, and the atoms lie up to 0.05 Å from its sites. A learned potential took the relaxation's first steps, and DFT finished it."]}, "run_times": {"this_property": ["r²SCAN+U single point, 14 runs: from 7 s (12 atoms, 72 k-points, light settings) to 2.0 min (24 atoms, 150 k-points, spin-polarised) on 4 vCPUs, summing to 5.0 min.", "r²SCAN+U single point, 7 runs (spin-polarised): from 7 s (24 atoms, 45 k-points, light settings) to 14 s (12 atoms, 300 k-points) on 16 vCPUs, summing to 65 s.", "r²SCAN+U relaxation (12 atoms, 72 k-points, spin-polarised, 7 steps): 22 s on 4 vCPUs (Intel Xeon 6975P-C).", "r²SCAN+U single point with band energies, 2 runs (24 atoms, 150 k-points, spin-polarised): 24 s (bands at 91 k-points) and 65 s (bands at 50 k-points) on 16 vCPUs.", "r²SCAN+U single point with band energies (24 atoms, 150 k-points, bands at 30 k-points, spin-polarised): 4 s on one H100 GPU.", "The learned potential PET-MAD, first guess at the structure, which DFT may not use (12 atoms): 15 s on 4 vCPUs (AMD EPYC).", "r²SCAN+U single point, 2 runs (12 atoms): 12 s (72 k-points, spin-polarised) and 18 s (300 k-points) on 4 vCPUs (Intel Xeon).", "r²SCAN+U single point (96 atoms, 4×4×4 k-mesh, spin-polarised): 9.8 min on 16 vCPUs (Intel Xeon).", "r²SCAN+U relaxation (12 atoms, 72 k-points, 6 steps): 17 s on 4 vCPUs (Intel Xeon).", "r²SCAN+U relaxation (96 atoms, 12 k-points, spin-polarised, 5 steps): 3.2 min on 16 vCPUs (Intel Xeon).", "r²SCAN+U single point with band energies, 4 runs: from 7 s (12 atoms, 300 k-points, bands at 139 k-points) to 14 min (96 atoms, 4×4×4 k-mesh, bands at 36 k-points, spin-polarised) on 16 vCPUs, summing to 31 min.", "r²SCAN+U single point with band energies, 2 runs (12 atoms, 300 k-points): 16 s (bands at 17 k-points) and 23 s (bands at 20 k-points) on 4 vCPUs (Intel Xeon).", "The learned potential PET-OMat, relaxations of the shaken end members, with the choice of their supercell (96 atoms): 43 s on 4 vCPUs (AMD EPYC).", "icet and the learned potential PET-OMat, search for a special quasirandom structure, and its relaxation to start DFT from (96 atoms): 34 s on 4 vCPUs (AMD EPYC).", "HSE06 single point with band energies (96 atoms, 8 k-points, bands at 2 k-points, spin-polarised): 6.3 min on 32 vCPUs (Intel Xeon).", "Together these used 16 vCPU-hours and 4 s of an H100.", "Its runs, timed or not, include those on its pure end members."]}}